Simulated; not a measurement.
{"formula": "ZrPd7Au4", "space_group": "P-1", "property": "band gap", "method": {"name": "HSE06, without phonons or spin–orbit coupling", "program": "dft", "known_error": "In our tests HSE06 closed several narrow gaps, of up to 0.3 eV, and an optical one of 0.75 eV. A zero can also be false where the real crystal has a lower symmetry."}, "structure": {"cell": {"a": 4.909, "b": 5.689, "c": 7.514, "alpha": 77.86, "beta": 71.14, "gamma": 89.6}, "sites": [["Zr", "1a", 0, 0, 0], ["Pd", "1c", 0, 0.5, 0], ["Pd", "2i", 0.1675, 0.9213, 0.3267], ["Pd", "2i", 0.3269, 0.3248, 0.6756], ["Pd", "2i", 0.4972, 0.7507, 0.0009], ["Au", "2i", 0.1666, 0.4213, 0.3318], ["Au", "2i", 0.3364, 0.8285, 0.6659]], "relaxed_in": "r²SCAN", "starting_structure": "a calculated one from the Alexandria database"}, "values": {"band_gap_eV": 0.0, "band_gap_with_spin_orbit_eV": null}, "ground_state": {"method": "r²SCAN", "program": "dft", "energy_above_hull_meV_per_atom": 22, "band_gap_eV": 0.0, "band_gap_with_spin_orbit_eV": 0.0, "magnetic_order": "none"}, "notes_on_the_results": {"notes": ["HSE06 with spin–orbit coupling wasn't run, since so plain a metal would have no gap with it either."]}, "run_times": {"this_property": ["HSE06 single point with band energies (12 atoms, 84 k-points, bands at 14 k-points): 43 s on 16 vCPUs (AMD EPYC)."]}}